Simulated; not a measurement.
{"formula": "RbTlHg2Cl8", "space_group": "P-1", "property": "orbital make-up of the electronic states", "method": {"name": "r²SCAN+rVV10, with Löwdin's projections of the states", "program": "our DFT code", "known_error": "In our tests on 61 crystals, our DFT code and VASP agreed within 0.05 eV on a centre and 1 point on a share nine times in ten, but another choice of orbitals often changes a share by 10 to 60% of itself, and typically moves a centre by 0.1 eV, or by 0.3 for an early metal's d and 0.7 for a metal's p."}, "notes": ["Our DFT code projects the states on free atoms' orbitals, made orthogonal by Löwdin's method, and our own script averages over energy, so counts and shares are approximate.", "A shell's centre is the mean energy of the middle 80% of its filled states, over all its element's atoms, and its marks are the means around their 10% and 90% points. Its count includes its share of the bonds, so a formally empty shell has one too.", "Energies are from the valence-band top, and states are counted down to −17 eV. A shell may have gaps between its marks, so its centre is a mean and needn't be a level. Weight in a distant band can pull a mark far out, and the centre too.", "The shares of the highest filled and the lowest empty state are means over any states that are degenerate with them. Those within 0.3 eV can differ, since a flatter band nearby can outweigh that state.", "The rest of the states lies in shells that aren't named, such as most elements' outer s, or in no orbital, as between the atoms. Most metals' empty p shells aren't projected on, so their neighbours' counts and shares take in part of that weight.", "These states are calculated without spin–orbit coupling, which would split Hg 5d, Rb 4p and Tl 6p.", "The remaining notes are on the crystal's structure and ground state.", "The gap of a halide in r²SCAN+rVV10 is typically 25 to 35% too narrow, by our tests."], "values": {"filled_shells": {"Rb 4p": {"electrons_per_atom": 6.0, "centre_eV": -8.57, "lower_mark_eV": -8.6, "upper_mark_eV": -8.5}, "Tl 6s": {"electrons_per_atom": 1.1, "centre_eV": -5.82, "lower_mark_eV": -12.8, "upper_mark_eV": -4.2}, "Tl 6p": {"electrons_per_atom": 1.3, "centre_eV": null, "lower_mark_eV": null, "upper_mark_eV": -1.7}, "Hg 5d": {"electrons_per_atom": 9.9, "centre_eV": -5.4, "lower_mark_eV": -6.2, "upper_mark_eV": -3.8}, "Cl 3p": {"electrons_per_atom": 5.5, "centre_eV": -1.44, "lower_mark_eV": -3.9, "upper_mark_eV": -0.4}}, "shares_within_0.3_eV_of_the_valence_band_top_percent": {"Cl 3p": 92, "Hg 5d": 5, "the rest": 3}, "shares_within_0.3_eV_of_the_conduction_band_bottom_percent": {"Cl 3p": 45, "Tl 6s": 32, "Hg 5d": 2, "the rest": 20}, "shares_of_the_highest_filled_state_percent": {"Cl 3p": 88, "Hg 5d": 8, "the rest": 4}, "shares_of_the_lowest_empty_state_percent": {"Cl 3p": 42, "Tl 6s": 26, "Hg 5d": 3, "the rest": 28}}, "structure": {"cell": {"a": 6.446, "b": 6.622, "c": 8.794, "alpha": 69, "beta": 81.24, "gamma": 86.88}, "sites": [["Rb", "1a", 0, 0, 0], ["Tl", "1b", 0, 0, 0.5], ["Hg", "2i", 0.4851, 0.4557, 0.2426], ["Cl", "2i", 0.0925, 0.6878, 0.7672], ["Cl", "2i", 0.1975, 0.8058, 0.3313], ["Cl", "2i", 0.3464, 0.2268, 0.5085], ["Cl", "2i", 0.4409, 0.2466, 1.0049]], "relaxed_in": "r²SCAN+rVV10", "starting_structure": "a calculated one from the Alexandria database"}, "ground_state": {"method": "r²SCAN+rVV10", "program": "our DFT code", "energy_above_hull_meV_per_atom": 50, "magnetic_order": "none"}, "notes_on_the_results": {"notes": ["Part of Tl 6p lies far down, among the s bands, which pull its lower mark down to −14.2 eV, and can pull its centre too, which comes out at −6.94 eV, so neither is given as a value.", "The highest energy at which Rb 4p holds most of the states is −8.50 eV, and the next band begins 2.05 eV above that."]}, "run_times": {"this_property": ["Our DFT code, r²SCAN+rVV10 single point with density of states (12 atoms, 48 k-points, 567-point k-mesh for the density of states): 58 s on 16 vCPUs (Intel Xeon)."]}}